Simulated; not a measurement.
{"formula": "TlTiVF6", "space_group": "C2/c", "property": "Bader charges", "method": {"name": "r²SCAN+U (U = 1.4 eV on Ti and 1 eV on V), with Bader's analysis of the density", "program": "our DFT code", "known_error": "In our tests on over 100 crystals, our DFT code's and VASP's mean charges of an element differed by 0.01 e in the median, and by about 0.3 e at most, in perchlorates, where our DFT code's match a calculation with all the electrons."}, "notes": ["A Bader charge is not an oxidation state: in a salt it's usually smaller, and in an alloy it also counts how the atoms share the space.", "Our own script averages the atoms' charges, and gives any maximum of the density on a bond between two like atoms of a non-metal or metalloid to those atoms.", "The values leave out spin–orbit coupling.", "The remaining notes are on the crystal's structure and ground state.", "The crystal's structure is within 0.1 Å of space group P-31c.", "In our tests on five chlorides and bromides, the gap in r²SCAN with a U was up to 1.5 eV too narrow. We have tested no fluoride, whose gap may be several eV too narrow.", "r²SCAN+U can choose the wrong magnetic order, or give one to a crystal that really has none.", "With a U, an order of the d orbitals can distort a crystal far more than it really does."], "values": {"mean_charges_e": {"Tl": 0.93, "Ti": 2.2, "V": 1.62, "F": -0.79}, "mean_basin_volumes_Å3": {"Tl": 32.1, "Ti": 8.2, "V": 10.9, "F": 16.0}}, "structure": {"cell": {"a": 5.488, "b": 9.577, "c": 11.827, "beta": 90.19}, "sites": [["Tl", "4a", 0, 0, 0], ["Ti", "4e", 0, 0.3348, 0.25], ["V", "4e", 0, 0.6681, 0.25], ["F", "8f", 0.126, 0.4939, 0.1605], ["F", "8f", 0.1722, 0.1908, 0.1607], ["F", "8f", 0.1934, 0.184, 0.6579]], "relaxed_in": "r²SCAN+U (U = 1.4 eV on Ti and 1 eV on V)", "starting_structure": "a calculated one from the Alexandria database"}, "ground_state": {"method": "r²SCAN+U", "program": "our DFT code", "energy_above_hull_meV_per_atom": 55, "magnetic_order": "antiferromagnetic"}, "notes_on_the_results": {"notes": ["The basins leave out 5% of the cell, where the density is under 0.001 electrons per bohr³.", "The remaining notes are on the crystal's structure and ground state.", "The crystal's relaxation began in space group P-31c with 18 atoms in the primitive cell, and didn't keep that symmetry."]}, "run_times": {"this_property": ["Our DFT code, r²SCAN+U single point with Bader charges (36 atoms, 60 k-points, spin-polarised): 2.2 min on 16 vCPUs (Intel Xeon)."]}}